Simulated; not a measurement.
{"formula": "HgNpGeI6", "space_group": "P312", "property": "relaxed structure and formation energy", "method": {"name": "r²SCAN+rVV10", "program": "dft", "known_error": "On compounds of Pa to Cm in our tests, with or without rVV10, it missed over 50 measured formation enthalpies by 0.07 to 0.08 eV per atom and 147 volumes by 2.2% on average."}, "notes": ["A learned potential took the relaxation's first steps, and DFT finished it. No distortion of lower symmetry was looked for, except any that an order of spins or orbitals brings, so the crystal may be unstable against one.", "The values with spin–orbit coupling rest on a further run, with no atom moved and the spins started along c. All the others leave it out. With Pa to Cm we haven't tested the coupling's effect on the formation energy against measurement, and it can differ much between functionals and between programs.", "The hull is built from a list of measured and predicted phases of these elements, in the same method. Most of those were relaxed by a learned potential and then loosely by DFT, which in a few left the potential's cell as it was.", "In our tests the cohesive energies of Th to Cm missed by up to 1 eV per atom.", "Our list of phases has no other structure of this formula, so none was compared.", "A partly filled 5f shell has several states in r²SCAN, and a calculation can end in one that is up to 0.1 eV per atom above the lowest, with another gap and another ranking of the magnetic orders.", "The moments on neptunium are the spins alone, without the orbital moment, which opposes the spin and is usually as large or larger. The real moments on neptunium, and their order, may be quite different, or they may vanish.", "Neptunium has no stable isotope, so this crystal is radioactive.", "Its gap is called direct or indirect in the zone of the magnetic cell, which is twice as large as the crystal's primitive cell and folds its bands. r²SCAN puts the filled 5f levels of neptunium too high and the empty ones too low, so the real gap may be much wider than r²SCAN's, as it was by 1.5 to 2 eV in our tests of three dioxides.", "r²SCAN+rVV10 can choose the wrong magnetic order, or give one to a crystal that really has none."], "caution": "Some of these results are doubtful; see the notes after them.", "structure": {"cell": {"a": 7.63, "c": 7.777}, "sites": [["Hg", "1a", 0, 0, 0], ["Np", "1d", "1/3", "2/3", 0.5], ["Ge", "1f", "2/3", "1/3", 0.5], ["I", "6l", -0.002, 0.357, 0.7216]], "relaxed_in": "r²SCAN+rVV10", "before_relaxation": {"source": "a calculated one from the Alexandria database", "space_group": "P312", "cell": {"a": 7.686, "c": 9.469}, "sites": [["Hg", "1a", 0, 0, 0], ["Np", "1d", "1/3", "2/3", 0.5], ["Ge", "1f", "2/3", "1/3", 0.5], ["I", "6l", 0.0004, 0.3555, 0.6807]]}}, "values": {"formation_energy_eV_per_atom": -0.659, "energy_above_hull_meV_per_atom": 129, "cohesive_energy_eV_per_atom": 2.71, "band_gap_eV": 0.24, "gap_is_direct": false, "least_direct_gap_eV": 0.27, "density_g_per_cm3": 5.39, "volume_Å3_per_atom": 43.56, "magnetic_order": "antiferromagnetic", "kind_of_order_is_decided_in_this_method": true, "net_moment_μB_per_formula_unit": 0.0, "formation_energy_with_spin_orbit_eV_per_atom": -0.638, "band_gap_with_spin_orbit_eV": 0.24, "dimensions_of_bonding": 3, "is_polar": false, "nearest_neighbours_Å": {"Ge–I": 2.99, "Np–I": 3.01, "Hg–I": 3.49}, "neighbours": {"Hg": "6 I at 3.49 Å [HgI₆ octahedron, angles 85 to 95°]", "Np": "6 I at 3.01 Å [NpI₆ octahedron, angles 85 to 94°]", "Ge": "6 I at 2.99 Å [GeI₆ octahedron, angles 86 to 94°]", "I": "1 Ge at 2.99 Å, 1 Np at 3.01 Å and 1 Hg at 3.49 Å"}, "lowest_mixture_of_other_formulas": [{"formula": "NpI3", "space_group": "P6_3/m", "share_of_atoms": 0.444, "formation_energy_eV_per_atom": -1.396, "structure_is_by_analogy": true}, {"formula": "GeI2", "space_group": "R-3m", "share_of_atoms": 0.333, "formation_energy_eV_per_atom": -0.307, "structure_is_from": "the Materials Project"}, {"formula": "HgI", "space_group": "I4/mmm", "share_of_atoms": 0.222, "formation_energy_eV_per_atom": -0.295, "structure_is_from": "the Materials Project"}], "energy_above_that_mixture_meV_per_atom": 129}, "notes_on_the_results": {"notes": ["The crystal's relaxation moved far from the starting structure.", "Through its 6 I, Hg shares corners with 6 Np and 6 Ge. Through its 6 I, Np shares edges with 3 Ge, and corners with 6 Hg. Through its 6 I, Ge shares edges with 3 Np, and corners with 6 Hg.", "The crystal's strongest bonds, judged by their lengths, formed layers before its relaxation, and now form a three-dimensional network. A bond that joins them, Hg–I, has shortened from 4.07 to 3.49 Å.", "The formation energy is relative to solid Hg, α-Np, diamond Ge and solid I₂.", "The spins lie 7.6 Å or more apart and hardly couple, so they would be paramagnetic at all but the lowest temperatures.", "Spin–orbit coupling changes the gap by at most a third, and on average narrows the direct gaps by under a third of the least one, so the bands are taken not to be inverted by it. Its band edges weren't searched for again with spin–orbit coupling, so its gap with that may be too wide."]}, "run_times": {"relaxation_and_ground_state": ["The learned potential PET-OMat, first guess at the structure, which DFT may not use (9 atoms): 10 s on 4 vCPUs (AMD EPYC).", "r²SCAN+rVV10 single point, 4 runs (9 atoms, spin-polarised): from 2.2 min (4×4×4 k-mesh, light settings) to 3.8 min (3×3×3 k-mesh) on 4 vCPUs (Intel Xeon), summing to 12 min.", "r²SCAN+rVV10 single point, 7 runs (spin-polarised): from 29 s to 98 s (both of those: 18 atoms, 32 k-points, light settings) on 16 vCPUs (Intel Xeon), summing to 7.5 min.", "r²SCAN+rVV10 relaxation, 5 runs (spin-polarised): from 98 s (9 atoms, 5×5×5 k-mesh, 2 steps) to 6.8 min (9 atoms, 48 k-points, 17 steps) on 16 vCPUs (Intel Xeon), summing to 21 min.", "r²SCAN+rVV10 single point with band energies, 3 runs (18 atoms, spin-polarised): from 99 s (16 k-points, bands at 11 k-points) to 8.2 min (90 k-points, bands at 89 k-points) on 16 vCPUs (Intel Xeon), summing to 14 min.", "r²SCAN+rVV10+SOC single point with band energies (18 atoms, 16 k-points, bands at 11 k-points): 13 min on 16 vCPUs (Intel Xeon).", "Together these used 16 vCPU-hours."]}}